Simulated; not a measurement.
{"formula": "Mg2SnSiP4", "space_group": "I-4", "property": "core-level shift in X-ray photoemission", "of": {"line": "Mg 2p", "reference": "magnesium, in space group 194"}, "method": {"name": "r²SCAN without spin–orbit coupling, with a core electron taken out of one atom in a supercell of 64 atoms, and the valence electrons relaxed (ΔSCF). Our own script subtracts the reference crystal's result", "program": "VASP 6.6.1, with our DFT code and pydefect 0.10.1 for a charged supercell's images", "known_error": "In our tests on 31 lines of mostly covalent crystals with a gap and no oxygen or halogen, it missed the measured shifts by 0.3 eV on average, usually too high, and by about 0.9 in diamond, AlN and ZnS, while in ionic oxides most shifts were about 1 eV too high."}, "notes": ["The hole leaves the supercell charged. The screening part includes a correction of +0.23 eV for its periodic images, with the electrons' permittivity of 7.8 to 8.3 that our DFT code gives in r²SCAN.", "Counted from the valence band's top, as the known error's measurements of such crystals are too, a shift tells as much of that top as of the atom's charge. Counted from the Fermi level, as most spectra are, the line would lie higher by up to that top's real distance from the conduction band. The top is r²SCAN's, whose error differs between kinds of state, so a small shift between two crystals with unlike tops may be the functional's.", "The sites of Mg are numbered as the structure lists them, and a value without a site is the mean over its atoms.", "A positive shift is a higher binding energy than the reference's. The initial-state part is from the level's depth in the ground state, and the screening part is positive where the hole is screened less well than in the reference. Satellites, vibrations and surfaces are left out.", "The level's depth is from the crystal's own cell, and the screening part from two runs of the supercell with the same settings, with the hole and without. There the hole's atom is a species of its own, and the others may have softer PAW files.", "The reference was calculated at its measured structure.", "The remaining notes are on the crystal's structure and ground state.", "The gap in r²SCAN is typically 20 to 30% too narrow, by our tests."], "values": {"binding_energy_from_the_valence_band_top_eV": 48.99, "binding_energy_shift_eV": -0.51, "initial_state_part_eV": -1.45, "screening_part_eV": 0.94, "binding_energy_from_the_valence_band_top_by_site_eV": {"Mg1": 48.84, "Mg2": 49.13}, "binding_energy_shift_by_site_eV": {"Mg1": -0.66, "Mg2": -0.37}, "initial_state_part_by_site_eV": {"Mg1": -1.59, "Mg2": -1.31}, "screening_part_by_site_eV": {"Mg1": 0.93, "Mg2": 0.94}, "counted_from": "the valence band's top", "reference_counted_from": "the Fermi level"}, "structure": {"cell": {"a": 5.8, "c": 10.888}, "sites": [["Mg", "2a", 0, 0, 0], ["Mg", "2c", 0, 0.5, 0.25], ["Sn", "2b", 0, 0, 0.5], ["Si", "2d", 0, 0.5, 0.75], ["P", "8g", 0.2287, 0.273, 0.8661]], "relaxed_in": "r²SCAN", "starting_structure": "a calculated one from the Open Quantum Materials Database"}, "ground_state": {"method": "r²SCAN", "program": "our DFT code", "energy_above_hull_meV_per_atom": 4, "magnetic_order": "none"}, "run_times": {"this_property": ["Our DFT code, r²SCAN DFPT permittivity and Born charges with their ground state (8 atoms, 5×5×5 k-mesh, further k-points of its own for the field's response): 14 s on 16 vCPUs (AMD EPYC).", "pydefect, image-charge correction: 2 s on 4 vCPUs (AMD EPYC).", "Its runs, timed or not, include those on its reference."]}}